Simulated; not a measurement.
{"formula": "Ag3TiTe4", "space_group": "P-43m", "property": "orbital make-up of the electronic states", "method": {"name": "r²SCAN+rVV10, with Löwdin's projections of the states", "program": "our DFT code", "known_error": "In our tests on 61 crystals, our DFT code and VASP agreed within 0.05 eV on a centre and 1 point on a share nine times in ten, but another choice of orbitals often changes a share by 10 to 60% of itself, and typically moves a centre by 0.1 eV, or by 0.3 for an early metal's d and 0.7 for a metal's p."}, "notes": ["Our DFT code projects the states on free atoms' orbitals, made orthogonal by Löwdin's method, and our own script averages over energy, so counts and shares are approximate.", "A shell's centre is the mean energy of the middle 80% of its filled states, over all its element's atoms, and its marks are the means around their 10% and 90% points. Its count includes its share of the bonds, so a formally empty shell has one too.", "Energies are from the Fermi level, and states are counted down to −12 eV, or −17 for Ti 3d, Te 5s and Te 5p. A shell may have gaps between its marks, so its centre is a mean and needn't be a level. Weight in a distant band can pull a mark far out, and the centre too.", "Densities of states are of both spins, and are converged to about 5%, except beside narrow peaks and in dips. Those at the Fermi level are averaged over about 0.1 eV, so beside a steep edge they take in its tail.", "The rest of the states lies in shells that aren't named, such as most elements' outer s, or in no orbital, as between the atoms. Most metals' empty p shells aren't projected on, so their neighbours' counts and shares take in part of that weight.", "These states are calculated without spin–orbit coupling, which would split Te 5p."], "values": {"filled_shells": {"Ag 4d": {"electrons_per_atom": 9.8, "centre_eV": -4.19, "lower_mark_eV": -4.8, "upper_mark_eV": -2.5}, "Ti 3d": {"electrons_per_atom": 2.9, "centre_eV": -1.39, "lower_mark_eV": -4.7, "upper_mark_eV": -0.2}, "Te 5s": {"electrons_per_atom": 1.8, "centre_eV": -10.85, "lower_mark_eV": -11.2, "upper_mark_eV": -7.2}, "Te 5p": {"electrons_per_atom": 4.5, "centre_eV": -2.15, "lower_mark_eV": -4.6, "upper_mark_eV": -0.3}}, "states_at_the_fermi_level_per_eV_per_atom": 1.02, "mean_states_per_eV_per_atom_in_ranges_from_the_fermi_level": {"−1.5 to 0 eV": 0.97, "−0.3 to 0 eV": 1.19, "0 to 0.3 eV": 0.41, "0 to 1.5 eV": 0.084}, "shares_at_the_fermi_level_percent": {"Te 5p": 65, "Ag 4d": 16, "Ti 3d": 15, "the rest": 4}, "states_at_the_fermi_level_per_eV_per_atom_of_its_element": {"Ag 4d": 0.43, "Ti 3d": 1.2, "Te 5s": 0.003, "Te 5p": 1.34}}, "structure": {"cell": {"a": 6.348}, "sites": [["Ag", "3c", 0, 0.5, 0.5], ["Ti", "1b", 0.5, 0.5, 0.5], ["Te", "4e", 0.2557, 0.2557, 0.2557]], "relaxed_in": "r²SCAN+rVV10", "starting_structure": "a calculated one, made by putting other elements into a structure from the Materials Project or the Crystallography Open Database and relaxing it with the learned potential PET-OMat"}, "ground_state": {"method": "r²SCAN+rVV10", "program": "our DFT code", "energy_above_hull_meV_per_atom": 82, "magnetic_order": "none"}, "notes_on_the_results": {"notes": ["Within 1.5 eV of the Fermi level the density of states, per eV and atom and averaged over about 0.1 eV, is highest (1.69) at −1.20 eV. It stays above half of that from −2.03 to −0.93 eV, which reaches beyond those 1.5 eV. Within 1.5 eV of the Fermi level it is lowest (0.000) at +1.05 eV."]}, "run_times": {"this_property": ["Our DFT code, r²SCAN+rVV10 single point with density of states (8 atoms, 6×6×6 k-mesh, 11×11×11 k-mesh for the density of states): 16 s on 16 vCPUs (AMD EPYC)."]}}